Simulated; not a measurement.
{"formula": "Li2MgIr", "space_group": "P-43m", "property": "surface energy and work function", "of": {"face": "(1 1 1)", "terminations": ["half a plane of Li, with LiMg3 at 0.82 Å beneath it as cut", "half a plane of Li, with Li at 0.27 Å beneath it as cut"]}, "method": {"name": "r²SCAN on a slab", "program": "dft", "known_error": "In our r²SCAN tests, work functions were 0.2 eV too low on average and up to 0.7 (37 faces of 16 crystals), and five elements' mean surface energies within 21% of measurement; compounds' are untested."}, "notes": ["The surface stress is rough: in our test on one face of a metal, it went from 0.8 to 1.9 N/m with the mesh and the thickness.", "The cut leaves half of one plane on each side, and a face that ends in a whole plane can have very different values.", "The slab's two sides differ, so its energy and stress are their means, and any pair of numbers is in the order of the terminations.", "The slab is bare and stoichiometric. A learned potential (PET-OMat) chose its cut and starting positions, from which r²SCAN relaxed it, with its middle held. A reconstruction may have been missed, and no other thickness was tried.", "The values leave out spin–orbit coupling."], "caution": "Some of these results are doubtful; see the notes after them.", "structure": {"cell": {"a": 6.151}, "sites": [["Li", "1a", 0, 0, 0], ["Li", "3d", 0.5, 0, 0], ["Li", "4e", 0.2308, 0.2308, 0.2308], ["Mg", "1b", 0.5, 0.5, 0.5], ["Mg", "3c", 0, 0.5, 0.5], ["Ir", "4e", 0.7526, 0.7526, 0.7526]], "relaxed_in": "r²SCAN", "starting_structure": "a calculated one from the Materials Project", "slab": {"atoms": 96, "thickness_A": 10.7, "surface_cell": {"a": 8.7, "b": 15.07, "gamma": 90.0}}}, "values": {"mean_surface_energy_J_per_m2": 1.03, "work_function_eV": [3.26, 2.97], "mean_tensile_surface_stress_averaged_over_directions_N_per_m": 1.3, "outer_atoms_move_out_from_slab_middle_A": [{"Li": -0.27}, {"Li": {"least": -0.23, "greatest": -0.11}}]}, "ground_state": {"method": "r²SCAN", "program": "dft", "energy_above_hull_meV_per_atom": 122, "magnetic_order": "none"}, "notes_on_the_results": {"notes": ["Relaxing moves Li atoms by up to 1.8 Å, so the values are of a face that has rearranged, and may no longer end as it was cut.", "The cut breaks 24.4 Li–Mg (2.74 to 3.08 Å), 13.0 Li–Ir (2.64 to 2.95 Å), 9.2 Li–Li (2.46 to 2.60 Å), 6.1 Mg–Ir (2.67 to 2.69 Å) and 4.6 Mg–Mg (3.08 Å) bonds per nm², for the two new faces together.", "Another cut of this face gives 1.05 J/m², as the mean of its two sides."]}, "run_times": {"this_property": ["The learned potential PET-OMat, first guess at the structure, which DFT may not use (16 atoms): 7 s on 4 vCPUs (AMD EPYC).", "The learned potential PET-OMat, screening and relaxations of candidate slabs, 3 runs (at most 112 atoms): from 80 s (1 face) to 3.4 min (8 faces) on 16 vCPUs (AMD EPYC), summing to 6.2 min.", "r²SCAN relaxation in a fixed cell (48 atoms, 25 k-points, cell with vacuum, 4 steps): 2.2 min on 4 vCPUs (Intel Xeon Platinum 8375C).", "r²SCAN relaxation in a fixed cell, 4 runs (cell with vacuum): from 40 s (32 atoms, 36 k-points, 5 steps) to 3.7 min (96 atoms, 15 k-points, 4 steps) on 16 vCPUs, summing to 7.9 min.", "r²SCAN single point, 6 runs: from 35 s (48 atoms, 49 k-points, cell with vacuum) to 4.1 min (96 atoms, 28 k-points, cell with vacuum) on 16 vCPUs, summing to 11 min.", "r²SCAN single point, 4 runs: from 59 s (16 atoms, 891 k-points) to 12 min (32 atoms, 532 k-points) on 4 vCPUs (Intel Xeon 6975P-C), summing to 18 min.", "Together these used 8.1 vCPU-hours.", "These runs were for 5 cuts of its faces together."]}}